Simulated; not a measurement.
{"material": "amorphous SiO₂/largely crystalline HfO₂ with an oxide layer of Pa, at 3.6×10¹⁴ cations/cm²", "family": "thinner and thicker dipole layers between amorphous silica and largely crystalline hafnia", "design": {"dopant": "Pa", "codopant": null, "share": 50, "cations": 4}, "added_cations_1e14_per_cm2": {"Pa": 3.63}, "method": "Learned potentials made this structure. NEP89 quenched the two films, and PET-MAD relaxed them, and then, with every mass set to 25 u, melted the middle of the stack at 5000 K, held it at 3200 K for 4.5 ps, cooled it to 1400 K in 9 ps and then to 100 K, and relaxed it. r²SCAN at 500 eV (PAW, Γ point, dipole correction) then relaxed it for up to 12 steps, towards 0.12 eV/Å. Atoms tagged 0 stayed where the potentials put them, and those tagged 2 moved as one body. The undoped stacks' and crystalline oxides' values were calculated beforehand in the DFT code, with the same PAW files. A threshold shift is the vacuum step of a blank, which is the same stack with a layer of HfO₂, less this stack's. The blank's layer has as many cations as this one. What HSE06 adds to the blank is taken from a blank with eight. No cell was tested for whether bonds still join the silica to the hafnia.", "check_against_measurements": "At this dose the method failed its check. With La, Al and Y, mean shifts from the blank were 0.165 V off, where predicting no shift gives 0.166, though the three came out in the measured order. From the stack with no layer, which wasn't the check's zero, they were 0.05 V off. The measured values were interpolated or scaled from other doses, and the other elements and quantities are unchecked at this one. No measured shift was compared for Pa.", "limits": "There is no silicon channel, gate metal or fixed charge, and the layer was put at the interface by hand. The potentials have no explicit long-range electrostatics. PET-MAD's energies favour large dipoles more than r²SCAN's do, so it probably exaggerates differences between layers. The slab's free faces can set its gap. The melt's height is fixed by an assumed volume for each oxide, which the added thickness mostly repeats.", "note": "This is one small glass. Its step scatters from glass to glass by 0.6 to 1.2 V, depending on the layer, so only the mean of many is a prediction. A state's shares are as the DFT code divides it among the atoms, and another division would give other shares.", "zero_of_the_shifts": "The blank only adds HfO₂ to HfO₂, which should shift nothing, yet its vacuum step lies 0.21 ± 0.05 V from that of the stack with no layer, for an unknown cause. So the zero of these shifts is unsure by about that much, and those from the blank were mostly more negative than the measured ones.", "threshold_shift_of_all_cells_V": {"mean": -0.233, "standard_error": 0.067, "cells": 126, "mean_from_the_stack_with_no_layer": -0.027}, "r2SCAN": {"vacuum_step_hafnia_less_silica_eV": -1.869, "slab_gap_eV": 2.754, "highest_filled_state_shares": {"Si": 0.02, "O": 0.95, "Hf": 0.01, "Pa": 0.01}, "lowest_empty_state_shares": {"Si": 0.0, "O": 0.1, "Hf": 0.01, "Pa": 0.89}, "threshold_shift_V": 1.267, "largest_force_left_eV_per_angstrom": 1.104, "dopants": {"Pa": {"effective_coordination_number": 5.25, "oxygen_bond_angstrom": 2.185, "share_of_its_oxygens_on_Si": 0.27, "share_of_its_oxygens_on_Hf": 0.86}}, "Si_O_Si_bridges": 42, "oxygens_on_one_Si": 12, "O_O_bonds": 0}, "structure_from_the_learned_potentials": {"cell_angstrom": [10.5, 10.5, 28.0], "elements": "Si Si O O O O O Si O O Si O O O Si O O O Si O O Si Si O O O O Si O O O O Si O Si O Si O Si O O O O O Si O Si Si Si O O Si Si O O O O O O Si O O O O O Si O Si Si O Si O O O O Hf O Hf Hf Hf O O O O O O Hf Hf Hf O O O Hf Hf Hf O O O O O Hf O O O O Hf Hf O O Hf O Hf O O O Hf Hf O O O Hf Hf O O Hf O Hf Hf O Hf O Hf O O O O O O O O O O O O O Pa Pa O O O O O O O O Pa O Pa", "tags": "00011101010000001100100100011011000111101101111110000000010110110001011022212212211211211212211211212222111122221212121212111122212211111111222211111111111111", "positions_angstrom": [[7.484, 8.54, 6.095], [7.099, 0.85, 6.084], [1.597, 6.34, 5.753], [5.209, 5.023, 11.862], [1.339, 0.638, 17.162], [7.952, 9.153, 11.156], [4.735, 9.194, 8.762], [9.278, 10.29, 14.432], [6.748, 2.186, 5.217], [9.298, 0.952, 10.862], [2.865, 2.581, 6.22], [6.34, 3.605, 7.328], [8.898, 7.745, 6.142], [1.711, 3.65, 5.783], [1.023, 4.974, 6.394], [5.766, 0.5, 6.983], [0.942, 8.23, 16.853], [7.903, 5.198, 11.616], [5.43, 6.338, 5.859], [4.28, 2.982, 5.58], [6.692, 2.986, 12.11], [6.027, 9.98, 8.234], [9.657, 0.68, 7.914], [9.842, 3.281, 11.465], [5.428, 6.012, 7.474], [2.886, 7.628, 7.71], [1.308, 4.886, 7.996], [3.684, 5.148, 11.267], [1.384, 6.503, 10.208], [9.919, 5.189, 6.203], [6.902, 0.213, 9.436], [7.886, 0.09, 13.649], [6.574, 5.019, 8.111], [10.076, 2.051, 8.708], [5.82, 3.424, 5.787], [1.424, 2.392, 10.227], [3.823, 1.081, 11.816], [3.386, 4.153, 10.013], [2.302, 7.553, 11.015], [6.456, 7.503, 5.429], [2.665, 4.966, 12.507], [9.83, 5.071, 9.798], [7.07, 8.876, 7.643], [3.728, 6.759, 10.985], [6.577, 4.357, 11.263], [6.428, 4.556, 9.646], [9.456, 4.867, 11.361], [1.598, 0.231, 13.645], [8.369, 10.297, 10.115], [3.097, 2.569, 7.82], [2.08, 8.963, 5.624], [1.762, 10.338, 6.454], [2.645, 7.499, 6.105], [8.332, 1.097, 7.104], [2.472, 10.2, 7.898], [7.482, 9.965, 5.283], [10.321, 6.966, 8.153], [2.499, 8.86, 10.095], [4.007, 6.961, 5.416], [0.528, 5.848, 9.062], [0.101, 10.113, 13.453], [2.395, 1.121, 5.699], [9.372, 9.924, 8.89], [3.79, 1.557, 10.244], [0.201, 0.15, 6.783], [9.241, 6.435, 7.032], [7.943, 5.784, 7.723], [10.292, 2.175, 10.337], [3.154, 8.936, 8.632], [9.517, 1.04, 15.42], [2.875, 2.674, 9.479], [5.884, 4.93, 5.131], [5.583, 4.092, 20.852], [5.586, 7.592, 20.846], [8.111, 0.599, 21.047], [9.262, 8.082, 17.01], [8.108, 7.597, 21.044], [4.327, 0.592, 22.43], [2.76, 2.148, 17.596], [9.577, 4.094, 22.442], [2.857, 7.589, 21.037], [1.743, 7.806, 12.484], [1.471, 9.465, 19.258], [0.336, 0.605, 20.848], [8.457, 3.674, 15.024], [9.531, 2.307, 18.943], [4.328, 4.09, 22.435], [6.63, 9.603, 12.547], [2.506, 9.516, 16.753], [5.617, 2.344, 22.81], [0.412, 3.514, 16.908], [0.332, 4.092, 20.859], [9.577, 7.595, 22.431], [7.816, 5.436, 16.087], [6.11, 3.977, 18.468], [3.177, 2.338, 22.864], [6.134, 4.148, 16.518], [2.832, 3.019, 15.907], [0.368, 9.347, 22.793], [5.848, 1.585, 15.302], [1.745, 9.343, 21.326], [0.335, 7.591, 20.848], [2.861, 0.595, 21.039], [3.178, 9.34, 22.851], [5.88, 5.889, 18.984], [5.481, 0.778, 18.808], [2.661, 3.46, 13.978], [2.48, 0.26, 12.276], [8.427, 5.85, 22.863], [9.58, 0.596, 22.433], [5.588, 0.602, 20.85], [1.741, 2.342, 21.338], [6.703, 5.602, 14.394], [5.616, 9.343, 22.797], [1.599, 2.369, 19.219], [6.993, 5.845, 21.335], [0.06, 0.575, 18.764], [8.108, 4.096, 21.056], [4.494, 2.671, 18.494], [3.178, 5.845, 22.861], [5.461, 7.608, 18.084], [6.996, 9.347, 21.334], [2.554, 6.684, 14.93], [7.426, 7.225, 17.117], [10.262, 2.853, 15.194], [9.596, 6.285, 15.6], [4.326, 7.59, 22.425], [1.74, 5.84, 21.338], [8.43, 9.346, 22.862], [1.356, 7.474, 18.724], [0.367, 5.847, 22.809], [6.993, 2.346, 21.34], [9.298, 9.685, 18.198], [3.893, 0.353, 17.582], [5.038, 7.356, 16.123], [9.15, 8.878, 15.184], [3.384, 8.009, 18.015], [10.04, 6.604, 18.31], [6.175, 9.403, 18.808], [3.908, 2.342, 12.841], [8.429, 2.345, 22.869], [5.616, 5.844, 22.802], [0.369, 2.342, 22.812], [2.857, 4.091, 21.053], [2.414, 9.927, 14.817], [6.252, 3.114, 14.326], [0.75, 6.57, 14.027], [1.72, 5.611, 19.264], [0.835, 4.369, 14.295], [5.7, 8.102, 13.328], [8.137, 4.567, 18.012], [1.295, 1.821, 14.012], [6.87, 2.181, 19.18], [4.395, 4.425, 14.489], [5.149, 0.193, 11.989], [4.739, 6.511, 14.268], [10.164, 5.877, 12.391], [10.168, 4.259, 18.702]]}, "structure_after_r2SCAN": {"cell_angstrom": [10.5, 10.5, 28.0], "elements": "Si Si O O O O O Si O O Si O O O Si O O O Si O O Si Si O O O O Si O O O O Si O Si O Si O Si O O O O O Si O Si Si Si O O Si Si O O O O O O Si O O O O O Si O Si Si O Si O O O O Hf O Hf Hf Hf O O O O O O Hf Hf Hf O O O Hf Hf Hf O O O O O Hf O O O O Hf Hf O O Hf O Hf O O O Hf Hf O O O Hf Hf O O Hf O Hf Hf O Hf O Hf O O O O O O O O O O O O O Pa Pa O O O O O O O O Pa O Pa", "tags": "00011101010000001100100100011011000111101101111110000000010110110001011022212212211211211212211211212222111122221212121212111122212211111111222211111111111111", "positions_angstrom": [[7.484, 8.54, 6.095], [7.099, 0.85, 6.084], [1.597, 6.34, 5.753], [5.406, 4.864, 11.89], [2.052, -0.593, 17.04], [7.864, 9.23, 11.227], [4.735, 9.194, 8.762], [10.058, 9.513, 14.438], [6.748, 2.186, 5.217], [9.295, 0.927, 10.884], [2.865, 2.581, 6.22], [6.34, 3.605, 7.328], [8.898, 7.745, 6.142], [1.711, 3.65, 5.783], [1.023, 4.974, 6.394], [5.766, 0.5, 6.983], [1.52, 7.185, 16.713], [8.077, 5.123, 11.677], [5.43, 6.338, 5.859], [4.28, 2.982, 5.58], [6.941, 2.819, 11.857], [6.027, 9.98, 8.234], [9.657, 0.68, 7.914], [10.056, 3.186, 11.467], [5.428, 6.012, 7.474], [2.886, 7.628, 7.71], [1.308, 4.886, 7.996], [3.847, 4.96, 11.318], [1.39, 6.426, 10.213], [9.919, 5.189, 6.203], [6.926, 0.262, 9.371], [8.558, -0.85, 13.931], [6.574, 5.019, 8.111], [10.076, 2.051, 8.708], [5.82, 3.424, 5.787], [1.522, 2.088, 10.202], [4.214, 0.891, 11.628], [3.436, 3.923, 10.147], [2.442, 7.365, 10.965], [6.456, 7.503, 5.429], [3.013, 4.837, 12.715], [9.858, 5.018, 9.804], [7.07, 8.876, 7.643], [3.822, 6.505, 10.84], [6.784, 4.281, 11.206], [6.528, 4.574, 9.647], [9.62, 4.748, 11.376], [2.164, -0.238, 13.499], [8.324, 10.304, 10.123], [3.097, 2.569, 7.82], [2.08, 8.963, 5.624], [1.762, 10.338, 6.454], [2.645, 7.499, 6.105], [8.332, 1.097, 7.104], [2.472, 10.2, 7.898], [7.482, 9.965, 5.283], [10.321, 6.966, 8.153], [2.572, 8.725, 10.115], [4.007, 6.961, 5.416], [0.521, 5.831, 9.049], [0.67, 9.667, 13.232], [2.395, 1.121, 5.699], [9.365, 9.937, 8.912], [3.98, 1.385, 10.082], [0.201, 0.15, 6.783], [9.241, 6.435, 7.032], [7.943, 5.784, 7.723], [10.374, 2.054, 10.319], [3.154, 8.936, 8.632], [10.299, 0.258, 15.466], [2.95, 2.492, 9.468], [5.884, 4.93, 5.131], [6.028, 3.008, 20.683], [6.03, 6.509, 20.676], [8.555, -0.485, 20.877], [9.796, 7.123, 16.882], [8.552, 6.513, 20.874], [4.771, -0.492, 22.26], [3.347, 0.961, 17.35], [10.021, 3.011, 22.272], [3.301, 6.505, 20.867], [1.985, 7.459, 12.501], [1.886, 8.368, 19.155], [0.78, -0.479, 20.679], [8.771, 2.903, 14.658], [10.117, 1.29, 18.723], [4.772, 3.006, 22.266], [6.843, 9.518, 12.903], [3.282, 8.279, 16.326], [6.061, 1.26, 22.64], [0.769, 2.666, 16.638], [0.777, 3.009, 20.689], [10.021, 6.512, 22.261], [8.296, 4.528, 15.977], [6.606, 2.908, 18.261], [3.622, 1.254, 22.695], [6.611, 3.041, 16.286], [3.467, 2.107, 15.818], [0.813, 8.263, 22.623], [6.481, 0.655, 14.231], [2.189, 8.259, 21.156], [0.779, 6.507, 20.678], [3.305, -0.488, 20.87], [3.622, 8.256, 22.681], [6.292, 4.834, 18.672], [6.045, -0.306, 18.658], [3.064, 3.026, 14.061], [3.0, -0.072, 12.131], [8.871, 4.767, 22.694], [10.024, -0.488, 22.264], [6.032, -0.481, 20.681], [2.185, 1.259, 21.169], [7.05, 5.0, 14.426], [6.061, 8.26, 22.628], [2.166, 1.272, 18.957], [7.437, 4.761, 21.165], [0.68, -0.493, 18.528], [8.553, 3.012, 20.886], [5.049, 1.531, 18.309], [3.623, 4.761, 22.692], [5.948, 6.686, 17.99], [7.44, 8.263, 21.164], [3.168, 6.645, 14.828], [7.866, 6.338, 16.92], [10.618, 2.169, 14.896], [9.983, 5.458, 15.455], [4.77, 6.506, 22.255], [2.185, 4.756, 21.168], [8.874, 8.262, 22.692], [1.898, 6.441, 18.559], [0.812, 4.763, 22.64], [7.437, 1.262, 21.171], [9.764, 8.782, 17.929], [4.602, -0.805, 17.297], [5.413, 7.263, 16.05], [10.278, 7.975, 14.986], [3.886, 6.853, 18.0], [10.486, 5.668, 18.128], [6.796, 8.329, 18.848], [4.284, 2.166, 12.674], [8.873, 1.261, 22.699], [6.061, 4.76, 22.632], [0.813, 1.258, 22.643], [3.302, 3.008, 20.883], [2.993, 9.439, 14.615], [6.483, 2.587, 14.01], [1.156, 6.175, 14.034], [2.086, 4.507, 19.08], [1.295, 3.908, 14.362], [5.911, 7.766, 13.196], [8.597, 3.57, 17.825], [1.772, 1.358, 13.859], [7.404, 1.124, 19.004], [4.734, 4.066, 14.602], [5.588, 0.085, 11.756], [5.21, 6.121, 14.22], [10.447, 5.604, 12.463], [10.684, 3.221, 18.536]]}, "run_times": ["melt and quench of 2 cells with the learned potential PET-MAD, 64 runs (158 atoms): 2,570 to 5,644 s each on 4 vCPUs (AMD EPYC, Intel Xeon).", "r²SCAN relaxation, 128 runs (158 atoms): 248 to 4,506 s each on 16 vCPUs (AMD EPYC, Intel Xeon).", "HSE06 single point, 4 runs (158 atoms): 393 to 903 s each on 16 vCPUs (AMD EPYC, Intel Xeon)."]}